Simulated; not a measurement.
{"what": "The least recoil energy that knocks CH₃ off a surface, as in sputtering and in the ion step of plasma atomic layer etching", "surface": "α-cristobalite SiO₂(101) with 2.4 OSiMe₃ and 2.4 OH per nm²", "kick": "It's given to the group CH₃, led by its C, along the outward normal. All its atoms get the same velocity, whereas a real collision usually hits one. Of a recoil of the C alone, only 80% would be the motion of the group as a whole, so its threshold could be quite different.", "series": "Other records change the material, its ending, the modifier, its coverage, the kicked atoms or the angle.", "method": "Born–Oppenheimer molecular dynamics in plane-wave PAW DFT, with r²SCAN in VASP, a cutoff of 400 eV and no dipole correction. It has Γ alone, Gaussian smearing of 0.08 eV, whose free energy it follows, and the PAW files C, H, O and Si.", "search": "The kicked atoms are given one common velocity, and the rest start still, at 0 K. Velocity Verlet moves them on VASP's forces, with no thermostat and a time step that keeps each move under about 0.1 Å. As bonds stretch, the electrons are solved again from spin-polarised starts, and a lower state is taken. A trial near the threshold then goes back to about where that state became the lower. The energy that it still gains is added to the outward motion of the kicked atoms and their ligands. A trial ends once the leading atom has turned back, or has come clear, with whatever it carries, by 2.5 Å more than the covalent radii's sum and at least 4 Å, or by 0.8 Å less once it's over the whole slab and pulled by under 0.2 eV/Å. One that does neither in 1.6 ps or 700 steps, or that nears the slab's next image, counts as not leaving. One that is clear counts as leaving if it has energy to spare. That is its kinetic energy along the normal, less the binding that remains and the numerical drift of the total energy, of which a hot molecule, or one with atoms that weren't kicked, is charged only its rise's share. The binding comes from the slab and the fragment calculated apart, each neutral and as it stands. Kicks are tried until one that takes it off and one that doesn't lie within 6%. That assumes that a stronger kick never does less, which can fail where the atom runs into others or can take them with it. Where that seemed likely, a weaker kick was tried too.", "limits": "This is one site and one direction, and counts only the first flight. What leaves is taken to be neutral, and the electrons stay in their lowest state that was found. Their total spin is free to change, which a real flight may be too quick for, and would then cost more. There are no vibrations, which would spread the threshold, and no spin–orbit coupling, which would lower it for a heavy open-shell atom. It isn't the ion energy at which sputtering begins, since an ion passes on only part of its energy, and that has to be turned outwards.", "check_against_measurements": "Three thresholds in r²SCAN were checked against electron-beam damage. A threshold's largest part is the energy to free an atom, which was checked by 24 elements' cohesive energies, without zero-point or spin–orbit terms. In r²SCAN those are a mean of 0.36 eV (6%) off, and the differences between elements 0.51 eV (25%), of which 94% have the right sign. The three thresholds meet the marks that were set beforehand, and those differences miss theirs, of 20%. Neither check has a surface of this sort, so it's unchecked.", "slab": "C₁₂H₄₈O₆₄Si₃₆, over 163 Å². The slab was cut from the bulk crystal, with two sheets of tetrahedra. Its lowest layers are held at the bulk's places, and their cut bonds are capped with H. Its top was annealed with the learned potential PET-MAD-S 1.6, and r²SCAN+rVV10 then chose among several forms. SiMe₃ took the place of H in half of the silanols. The groups are crowded, and this is one of several ways to place them. Its lattice is r²SCAN+rVV10's, from our DFT code. Its free atoms were relaxed in r²SCAN in VASP, to a largest force of 0.04 eV/Å.", "threshold_in_r²SCAN": {"eV": 4.87, "between_eV": [4.791, 5.055], "found": "where the spare energy vanishes, by interpolation", "the_C_leaves_just_above_it_as": "CH₃", "ratio_to_the_frozen_removal_energy": 1.14}, "the_kicked_atoms": {"about": "In r²SCAN, before the kick. Bonds are judged by distance, up to 1.25 times the covalent radii's sum, but none is counted between a compound's cations, and only one for an H on a non-metal. Bader's charges scatter by about 0.1 e between like atoms.", "kicked_mass_Da": 15.0, "depth_of_the_C_under_the_highest_atom_Å": 1.0, "bonds_to_the_rest_Å": {"C–Si": [1.86]}, "bonds_within_the_group_Å": {"C–H": [1.09, 1.09, 1.1]}, "Bader_charges_e": {"the_kicked_C": -0.78, "the_whole_group": -0.67, "mean_of_the_atoms_that_hold_it": {"Si": 2.89}}, "the_slab's_gap_on_these_k_points_eV": 6.01}, "frozen_removal_energy": {"about": "The energy to take the kicked atoms far away with every atom frozen, theirs and the slab's, as single points on the r²SCAN structure. The slab and the free atoms are each neutral, and each the lowest that a few starting spins led to. The other methods start from r²SCAN's electronic states, and only rVV10 has long-range dispersion. Nothing relaxes, so it's more than a desorption energy.", "eV": {"r²SCAN": 4.26, "r²SCAN+rVV10": 4.36, "PBEsol": 4.58, "RPBE": 3.97, "HSE06": 4.35}, "the_methods": "agree that it costs energy", "spread_eV": 0.61, "spread_%_of_r²SCAN's": 14.4, "moments_in_r²SCAN_μB": {"free CH₃": 1, "the slab that is left": 1.0}}, "trials_in_r²SCAN": [{"kick_eV": 4.072, "outcome": "the C turned back", "after_fs": 56, "steps_calculated": 40, "highest_rise_of_the_group's_centre_Å": 1.67, "drift_of_the_total_energy_%_of_the_kick": 1.8}, {"kick_eV": 4.791, "outcome": "CH₃ comes clear, but would fall back", "after_fs": 208, "steps_calculated": 151, "highest_rise_of_the_group's_centre_Å": 3.56, "kinetic_energy_along_the_normal_eV": 0.07, "binding_that_remains_eV": 0.01, "spare_eV": -0.07, "gained_by_changes_of_spin_state_eV": 0.03, "drift_of_the_total_energy_%_of_the_kick": 2.6}, {"kick_eV": 5.055, "outcome": "CH₃ leaves", "after_fs": 122, "steps_calculated": 100, "highest_rise_of_the_group's_centre_Å": 3.77, "kinetic_energy_along_the_normal_eV": 0.29, "binding_that_remains_eV": 0.01, "spare_eV": 0.17, "gained_by_changes_of_spin_state_eV": 0.04, "drift_of_the_total_energy_%_of_the_kick": 2.1}, {"kick_eV": 6.265, "outcome": "CH₃ leaves", "after_fs": 45, "steps_calculated": 38, "highest_rise_of_the_group's_centre_Å": 2.74, "kinetic_energy_along_the_normal_eV": 1.72, "binding_that_remains_eV": 0.08, "spare_eV": 1.56, "gained_by_changes_of_spin_state_eV": 0.37, "drift_of_the_total_energy_%_of_the_kick": 1.2}], "the_slowest_flight_that_left": {"about": "In r²SCAN, after the kick of 5.055 eV. The rise, the kinetic energy and the pull are along the normal, for the centre of mass of the kicked atoms with any ligands that hung on them, less any that have broken away. Their moment is that within the PAW spheres, which hold only part of it.", "columns": ["fs", "rise_Å", "kinetic_energy_eV", "the_cell's_potential_energy_eV", "pull_back_eV_per_Å", "moment_μB"], "rows": [[6.68, 0.52, 4.13, 0.89, 2.84, 0.0], [14.52, 1.03, 2.61, 2.09, 2.85, 0.0], [24.44, 1.52, 1.36, 3.09, 2.23, 0.0], [39.26, 2.03, 0.65, 3.8, 0.82, 0.37], [58.76, 2.52, 0.38, 4.01, 0.31, 0.43], [82.76, 3.01, 0.3, 4.19, 0.06, 0.45], [108.26, 3.51, 0.29, 4.19, 0.01, 0.45]], "hardest_pull_eV_per_Å": 3.01, "at_a_rise_of_Å": 0.68, "as_CH₃_comes_clear": {"angle_from_the_normal_deg": 47, "kinetic_energy_of_its_sideways_motion_eV": 0.33, "kinetic_energy_of_its_rotation_and_vibration_eV": 0.0, "kinetic_energy_of_the_slab_eV": 0.39, "largest_move_of_an_atom_of_the_slab_Å": 1.13}}, "tests_of_the_method": {"The frozen removal energy in r²SCAN on a shifted 2×2 mesh": {"eV": 4.26, "difference_eV": 0.0, "difference_%": 0.0}}, "structure": {"about": "In Å, with atoms counted from 0.", "cell": [[12.857, 0.0, 0.0], [-2.052, 12.692, 0.0], [0.0, 0.0, 26.1]], "symbols": ["O", "O", "O", "O", "Si", "Si", "Si", "Si", "O", "O", "O", "O", "Si", "Si", "Si", "Si", "O", "O", "O", "O", "O", "O", "O", "O", "Si", "Si", "Si", "Si", "O", "O", "O", "O", "Si", "Si", "Si", "Si", "O", "O", "O", "O", "O", "O", "O", "O", "O", "O", "O", "O", "O", "O", "O", "O", "Si", "Si", "Si", "Si", "O", "O", "O", "O", "Si", "Si", "Si", "Si", "O", "O", "O", "O", "O", "O", "O", "O", "Si", "Si", "Si", "Si", "O", "O", "O", "O", "Si", "Si", "Si", "Si", "O", "O", "O", "O", "H", "H", "H", "H", "H", "H", "H", "H", "O", "O", "O", "O", "H", "H", "H", "H", "O", "Si", "C", "H", "H", "H", "C", "H", "H", "H", "C", "H", "H", "H", "O", "Si", "C", "H", "H", "H", "C", "H", "H", "H", "C", "H", "H", "H", "O", "Si", "C", "H", "H", "H", "C", "H", "H", "H", "C", "H", "H", "H", "O", "Si", "C", "H", "H", "H", "C", "H", "H", "H", "C", "H", "H", "H"], "positions": [[7.535, 10.621, 3.332], [5.86, 1.102, 3.332], [11.262, 7.448, 3.332], [2.133, 4.275, 3.332], [8.264, 12.061, 3.355], [6.589, 2.542, 3.355], [-0.866, 8.888, 3.355], [2.862, 5.715, 3.355], [9.266, 0.518, 3.774], [5.539, 3.691, 3.774], [10.942, 10.037, 3.774], [1.812, 6.864, 3.774], [3.929, 9.813, 3.843], [2.254, 0.294, 3.843], [7.656, 6.64, 3.843], [11.383, 3.467, 3.843], [5.402, 9.162, 3.898], [1.675, 12.335, 3.898], [9.129, 5.989, 3.898], [0.0, 2.816, 3.898], [4.058, 11.358, 4.29], [2.383, 1.84, 4.29], [7.785, 8.186, 4.29], [11.512, 5.013, 4.29], [6.907, 9.536, 4.345], [5.232, 0.017, 4.345], [10.634, 6.363, 4.345], [1.505, 3.19, 4.345], [9.48, 12.096, 4.414], [7.806, 2.577, 4.414], [0.351, 8.923, 4.414], [4.078, 5.75, 4.414], [9.103, 1.722, 4.841], [5.376, 4.891, 4.851], [10.777, 11.235, 4.859], [1.648, 8.069, 4.844], [2.956, 9.016, 4.861], [-0.775, 12.19, 4.862], [6.68, 5.845, 4.863], [10.409, 2.672, 4.862], [6.918, 10.131, 5.857], [5.268, 0.625, 5.845], [10.663, 6.981, 5.841], [1.503, 3.776, 5.863], [8.898, 1.124, 6.319], [5.184, 4.301, 6.34], [10.587, 10.657, 6.356], [1.441, 7.495, 6.333], [5.871, 8.218, 7.307], [2.117, 11.4, 7.245], [9.609, 5.052, 7.246], [0.484, 1.877, 7.356], [6.507, 9.701, 7.362], [4.837, 0.178, 7.337], [10.245, 6.536, 7.337], [1.119, 3.361, 7.382], [5.409, 10.712, 7.982], [3.737, 1.198, 7.933], [9.136, 7.54, 7.944], [0.033, 4.375, 8.024], [9.595, 1.155, 7.773], [5.857, 4.319, 7.811], [-1.627, 10.663, 7.844], [2.13, 7.53, 7.791], [11.092, 0.571, 7.704], [7.369, 3.768, 7.749], [-0.115, 10.103, 7.788], [3.624, 6.938, 7.712], [2.197, 9.033, 8.389], [-1.566, 12.164, 8.45], [5.899, 5.824, 8.407], [9.673, 2.662, 8.356], [5.094, 7.219, 8.315], [1.381, 10.426, 8.314], [8.867, 4.057, 8.287], [12.546, 0.871, 8.347], [7.78, 9.74, 8.348], [6.108, 0.209, 8.328], [11.528, 6.579, 8.311], [2.42, 3.417, 8.336], [5.315, 12.055, 8.885], [3.639, 2.504, 8.882], [8.999, 8.839, 8.907], [-0.086, 5.734, 8.901], [8.717, 0.238, 8.752], [4.998, 3.373, 8.789], [10.348, 9.724, 8.813], [1.268, 6.603, 8.775], [8.755, 12.333, 2.0], [7.08, 2.814, 2.0], [-0.375, 9.16, 2.0], [3.353, 5.987, 2.0], [3.405, 9.703, 2.474], [1.73, 0.184, 2.474], [7.132, 6.53, 2.474], [10.859, 3.357, 2.474], [5.032, 7.808, 9.825], [1.414, 11.071, 9.802], [8.901, 4.652, 9.794], [12.442, 1.46, 9.854], [4.664, 8.687, 9.975], [1.063, 11.958, 9.944], [8.459, 5.487, 9.989], [12.068, 2.336, 9.998], [5.148, 11.709, 10.447], [5.458, 12.626, 11.813], [7.28, 12.638, 12.204], [9.907, 0.333, 11.358], [9.515, 0.614, 13.054], [7.682, 11.657, 12.463], [7.002, 1.687, 11.445], [7.681, 2.141, 10.716], [5.99, 1.742, 11.037], [7.04, 2.309, 12.346], [4.456, 11.868, 13.183], [4.82, 10.87, 13.437], [4.494, 12.479, 14.091], [3.408, 11.771, 12.889], [-0.292, 5.424, 10.467], [-0.157, 6.426, 11.803], [11.612, 5.673, 13.11], [11.662, 6.233, 14.049], [10.567, 5.636, 12.794], [11.929, 4.646, 13.316], [1.6, 6.523, 12.404], [2.28, 6.826, 11.603], [1.658, 7.288, 13.188], [1.967, 5.587, 12.826], [-0.646, 8.144, 11.293], [0.027, 8.501, 10.506], [11.191, 8.216, 10.915], [-0.548, 8.844, 12.129], [8.722, 8.353, 10.409], [8.104, 8.149, 11.935], [9.368, 8.71, 13.179], [9.679, 9.743, 12.99], [8.918, 8.678, 14.178], [10.263, 8.089, 13.197], [6.553, 9.142, 12.191], [6.611, 9.67, 13.147], [6.389, 9.885, 11.409], [5.676, 8.491, 12.219], [7.654, 6.36, 12.181], [8.483, 5.652, 12.127], [7.203, 6.255, 13.175], [6.881, 6.059, 11.464], [3.391, 2.017, 10.395], [3.183, 2.667, 11.918], [3.771, 1.445, 13.186], [4.853, 1.323, 13.19], [3.473, 1.793, 14.181], [3.317, 0.46, 13.039], [4.203, 4.223, 11.986], [3.877, 4.963, 11.249], [4.161, 4.698, 12.971], [5.25, 3.986, 11.773], [1.369, 2.928, 12.196], [1.187, 3.321, 13.201], [0.927, 3.62, 11.475], [0.842, 1.973, 12.108]], "held_atoms": [0, 1, 2, 3, 4, 5, 6, 7, 8, 9, 10, 11, 12, 13, 14, 15, 16, 17, 18, 19, 20, 21, 22, 23, 24, 25, 26, 27, 28, 29, 30, 31, 88, 89, 90, 91, 92, 93, 94, 95], "kicked_atoms": [134, 135, 136, 137], "direction_of_the_kick": [0, 0, 1], "moves_of_over_0.2_Å_by_the_end_of_the_trial_at_5.055_eV": {"O 58": [0.08, -0.01, 0.19], "H 108": [-0.05, 0.24, -0.06], "H 109": [0.08, 0.2, 0.15], "H 121": [0.24, -0.15, 0.13], "H 122": [0.05, 0.03, 0.26], "C 128": [-0.06, -0.01, 0.2], "H 129": [0.04, 0.16, 0.41], "H 131": [-0.31, -0.14, 0.29], "O 132": [0.05, 0.18, 0.18], "Si 133": [0.38, 0.14, 0.26], "C 134": [-1.92, -0.93, 3.82], "H 135": [-2.02, -0.92, 3.82], "H 136": [-2.46, -1.2, 3.15], "H 137": [-2.05, -1.06, 3.69], "C 138": [0.44, 0.09, 0.67], "H 139": [0.56, 0.1, 0.64], "H 140": [0.27, 0.05, 0.69], "H 141": [0.5, 0.03, 0.8], "C 142": [0.46, 0.13, 0.37], "H 143": [0.3, 0.14, -0.08], "H 144": [1.03, 0.06, 0.45], "H 145": [0.2, 0.19, 0.82]}}, "run_times": ["r²SCAN relaxation in VASP (160 atoms): 1,295 s on 32 vCPUs (AMD EPYC).", "single point in VASP (r²SCAN), 7 runs (156 to 160 atoms): 108 to 498 s each on 32 vCPUs (AMD EPYC, Intel Xeon).", "single points of a free atom or molecule in VASP, in several spin states (r²SCAN), 4 runs (4 atoms): 38 to 64 s each on 16 vCPUs (AMD EPYC, Intel Xeon).", "a leg of a r²SCAN trajectory in VASP, 12 runs (160 atoms): 538 to 4,763 s each on 32 vCPUs (AMD EPYC, Intel Xeon).", "single points in VASP (r²SCAN, r²SCAN+rVV10, PBEsol, RPBE), 2 runs (156 to 160 atoms): 162 to 343 s each on 32 vCPUs (AMD EPYC).", "single points of a free atom or molecule in VASP, in several spin states (r²SCAN, r²SCAN+rVV10, PBEsol, RPBE) (4 atoms): 67 s on 16 vCPUs (AMD EPYC).", "r²SCAN single point in VASP, with Bader's charges by critic2 (160 atoms): 120 s on 32 vCPUs (AMD EPYC).", "single points in VASP (r²SCAN, HSE06), 2 runs (156 to 160 atoms): 545 to 1,087 s each on 32 vCPUs (AMD EPYC).", "single points of a free atom or molecule in VASP, in several spin states (r²SCAN, HSE06) (4 atoms): 91 s on 16 vCPUs (AMD EPYC)."]}